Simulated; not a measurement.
{"what": "The least recoil energy that knocks I off a surface, as in sputtering and in the ion step of plasma atomic layer etching", "surface": "Si(111), with one H on each top Si atom, then modified (H replaced by I: 9 in the cell, or 7.8 per nm²)", "kick": "It's given to the I atom, along the outward normal.", "series": "Other records change the material, its ending, the modifier, its coverage, the kicked atoms or the angle.", "method": "Born–Oppenheimer molecular dynamics in plane-wave PAW DFT, with r²SCAN in VASP, a cutoff of 400 eV and no dipole correction. It has a shifted 2×2 mesh, Gaussian smearing of 0.08 eV, whose free energy it follows, and the PAW files H, I and Si.", "search": "The kicked atoms are given one common velocity, and the rest start still, at 0 K. Velocity Verlet moves them on VASP's forces, with no thermostat and a time step that keeps each move under about 0.1 Å. As bonds stretch, the electrons are solved again from spin-polarised starts, and a lower state is taken. A trial near the threshold then goes back to about where that state became the lower. The energy that it still gains is added to the outward motion of the kicked atoms and their ligands. A trial ends once the leading atom has turned back, or has come clear, with whatever it carries, by 2.5 Å more than the covalent radii's sum and at least 4 Å, or by 0.8 Å less once it's over the whole slab and pulled by under 0.2 eV/Å. One that does neither in 1.6 ps or 700 steps, or that nears the slab's next image, counts as not leaving. One that is clear counts as leaving if it has energy to spare. That is its kinetic energy along the normal, less the binding that remains and the numerical drift of the total energy, of which a hot molecule, or one with atoms that weren't kicked, is charged only its rise's share. The binding comes from the slab and the fragment calculated apart, each neutral and as it stands. Kicks are tried until one that takes it off and one that doesn't lie within 6%. That assumes that a stronger kick never does less, which can fail where the atom runs into others or can take them with it. Where that seemed likely, a weaker kick was tried too.", "limits": "This is one site and one direction, and counts only the first flight. What leaves is taken to be neutral, and the electrons stay in their lowest state that was found. Their total spin is free to change, which a real flight may be too quick for, and would then cost more. There are no vibrations, which would spread the threshold, and no spin–orbit coupling, which would lower it for a heavy open-shell atom. It isn't the ion energy at which sputtering begins, since an ion passes on only part of its energy, and that has to be turned outwards.", "check_against_measurements": "Three thresholds in r²SCAN were checked against electron-beam damage. A threshold's largest part is the energy to free an atom, which was checked by 24 elements' cohesive energies, without zero-point or spin–orbit terms. In r²SCAN those are a mean of 0.36 eV (6%) off, and the differences between elements 0.51 eV (25%), of which 94% have the right sign. The three thresholds meet the marks that were set beforehand, but those differences miss theirs, of 20%, so a comparison between elemental solids is rough. Its bonds to other elements weren't checked.", "slab": "H₉I₉Si₅₄, over 115 Å². The slab was cut from the bulk crystal, with 3 bilayers and an H-capped back. The lowest bilayer and its H are held. The modified layer is the lowest, in r²SCAN+rVV10 in our DFT code, of those that learned potentials proposed after 12,472 trial structures. A plasma leaves a layer that is less ordered, and often thicker. Its lattice is r²SCAN+rVV10's, from our DFT code. Its free atoms were relaxed in r²SCAN in VASP, to a largest force of 0.03 eV/Å.", "threshold_in_r²SCAN": {"eV": 3.18, "between_eV": [3.069, 3.238], "found": "where the spare energy vanishes, by interpolation", "the_I_leaves_just_above_it_as": "I", "ratio_to_the_frozen_removal_energy": 1.34}, "the_kicked_atoms": {"about": "In r²SCAN, before the kick. Bonds are judged by distance, up to 1.25 times the covalent radii's sum, but none is counted between a compound's cations, and only one for an H on a non-metal. Bader's charges scatter by about 0.1 e between like atoms, and divide a bond between the host's own atoms unreliably.", "kicked_mass_Da": 126.9, "depth_of_the_I_under_the_highest_atom_Å": 0.0, "bonds_to_the_rest_Å": {"I–Si": [2.45]}, "Bader_charges_e": {"the_kicked_I": -0.49, "mean_of_the_atoms_that_hold_it": {"Si": 0.46}}, "the_slab's_gap_on_these_k_points_eV": 0.83}, "frozen_removal_energy": {"about": "The energy to take the kicked atoms far away with every atom frozen, theirs and the slab's, as single points on the r²SCAN structure. The slab and the free atoms are each neutral, and each the lowest that a few starting spins led to. The other methods start from r²SCAN's electronic states, and only rVV10 has long-range dispersion. Nothing relaxes, so it's more than a desorption energy.", "eV": {"r²SCAN": 2.37, "r²SCAN+rVV10": 2.63, "PBEsol": 2.78, "RPBE": 1.81, "HSE06": 2.35}, "the_methods": "agree that it costs energy", "spread_eV": 0.96, "spread_%_of_r²SCAN's": 40.6, "moments_in_r²SCAN_μB": {"free I": 1, "the slab that is left": 1.0}}, "trials_in_r²SCAN": [{"kick_eV": 3.069, "outcome": "I comes clear, but would fall back", "after_fs": 203, "steps_calculated": 61, "highest_rise_Å": 2.55, "kinetic_energy_along_the_normal_eV": 0.4, "binding_that_remains_eV": 0.45, "spare_eV": -0.08, "gained_by_changes_of_spin_state_eV": 0.03, "drift_of_the_total_energy_%_of_the_kick": 0.7}, {"kick_eV": 3.238, "outcome": "I leaves", "after_fs": 187, "steps_calculated": 57, "highest_rise_Å": 2.58, "kinetic_energy_along_the_normal_eV": 0.54, "binding_that_remains_eV": 0.48, "spare_eV": 0.04, "gained_by_changes_of_spin_state_eV": 0.02, "drift_of_the_total_energy_%_of_the_kick": 0.7}, {"kick_eV": 3.416, "outcome": "I leaves", "after_fs": 183, "steps_calculated": 54, "highest_rise_Å": 2.69, "kinetic_energy_along_the_normal_eV": 0.69, "binding_that_remains_eV": 0.47, "spare_eV": 0.2, "gained_by_changes_of_spin_state_eV": 0.02, "drift_of_the_total_energy_%_of_the_kick": 0.6}, {"kick_eV": 3.621, "outcome": "I leaves", "after_fs": 179, "steps_calculated": 53, "highest_rise_Å": 2.81, "kinetic_energy_along_the_normal_eV": 0.87, "binding_that_remains_eV": 0.45, "spare_eV": 0.41, "gained_by_changes_of_spin_state_eV": 0.01, "drift_of_the_total_energy_%_of_the_kick": 0.5}], "the_slowest_flight_that_left": {"about": "In r²SCAN, after the kick of 3.238 eV. The rise, the kinetic energy and the pull are along the normal, for the centre of mass of the kicked atoms with any ligands that hung on them, less any that have broken away. Their moment is that within the PAW spheres, which hold only part of it.", "columns": ["fs", "rise_Å", "kinetic_energy_eV", "the_cell's_potential_energy_eV", "pull_back_eV_per_Å", "moment_μB"], "rows": [[23.68, 0.5, 2.62, 0.52, 1.68, 0.0], [51.5, 1.01, 1.78, 1.16, 1.65, 0.0], [87.27, 1.53, 1.07, 1.94, 0.88, 0.19], [131.0, 2.04, 0.76, 2.4, 0.52, 0.37], [178.69, 2.51, 0.56, 2.16, 0.26, 0.32]], "hardest_pull_eV_per_Å": 1.68, "at_a_rise_of_Å": 0.5, "as_I_comes_clear": {"angle_from_the_normal_deg": 0, "kinetic_energy_of_its_sideways_motion_eV": 0.0, "kinetic_energy_of_the_slab_eV": 0.6, "largest_move_of_an_atom_of_the_slab_Å": 0.33}}, "least_energy_of_a_particle_that_could_give_the_kick": {"about": "By the kinematics of one elastic head-on collision, from the r²SCAN threshold. They hold only for one direct hit from behind the atom, as by an electron that has crossed a thin foil, and aren't thresholds for a plasma's ions.", "an_ion_eV": {"He": 26.8, "Ne": 6.72, "Ar": 4.37, "Kr": 3.32, "Xe": 3.18}, "an_electron_keV": 159.0}, "tests_of_the_method": {"The frozen removal energy in r²SCAN on a Γ-centred 3×3 mesh": {"eV": 2.37, "difference_eV": 0.0, "difference_%": 0.0}}, "structure": {"about": "In Å, with atoms counted from 0.", "cell": [[11.531, 0.0, 0.0], [-5.766, 9.986, 0.0], [0.0, 0.0, 25.0]], "symbols": ["Si", "Si", "Si", "Si", "Si", "Si", "Si", "Si", "Si", "Si", "Si", "Si", "Si", "Si", "Si", "Si", "Si", "Si", "H", "H", "H", "H", "H", "H", "H", "H", "H", "Si", "Si", "Si", "Si", "Si", "Si", "Si", "Si", "Si", "Si", "Si", "Si", "I", "I", "I", "Si", "Si", "Si", "Si", "Si", "Si", "Si", "Si", "Si", "Si", "Si", "Si", "I", "I", "I", "Si", "Si", "Si", "Si", "Si", "Si", "Si", "Si", "Si", "Si", "Si", "Si", "I", "I", "I"], "positions": [[1.922, 7.767, 3.496], [5.766, 1.11, 3.496], [3.844, 4.438, 3.496], [5.766, 7.767, 3.496], [9.609, 1.11, 3.496], [7.687, 4.438, 3.496], [-1.922, 7.767, 3.496], [1.922, 1.11, 3.496], [0.0, 4.438, 3.496], [0.0, 6.658, 4.28], [3.844, 0.0, 4.28], [1.922, 3.329, 4.28], [3.844, 6.658, 4.28], [7.687, 0.0, 4.28], [5.766, 3.329, 4.28], [-3.844, 6.658, 4.28], [0.0, 0.0, 4.28], [-1.922, 3.329, 4.28], [1.922, 7.767, 2.0], [5.766, 1.11, 2.0], [3.844, 4.438, 2.0], [5.766, 7.767, 2.0], [9.609, 1.11, 2.0], [7.687, 4.438, 2.0], [-1.922, 7.767, 2.0], [1.922, 1.11, 2.0], [0.0, 4.438, 2.0], [3.843, 6.659, 6.629], [7.687, 0.001, 6.629], [5.765, 3.33, 6.629], [1.921, 5.549, 7.415], [0.0, 8.878, 7.415], [3.843, 2.22, 7.415], [5.764, 5.547, 9.77], [3.842, 8.875, 9.77], [7.686, 2.218, 9.77], [3.842, 4.437, 10.536], [1.921, 7.766, 10.536], [5.764, 1.109, 10.536], [1.923, 7.776, 12.983], [3.845, 4.448, 12.983], [5.766, 1.118, 12.983], [7.687, 6.659, 6.629], [11.531, 0.001, 6.629], [9.609, 3.33, 6.629], [5.765, 5.549, 7.415], [3.843, 8.878, 7.415], [7.687, 2.22, 7.415], [9.608, 5.547, 9.77], [7.686, 8.875, 9.77], [11.53, 2.218, 9.77], [7.686, 4.438, 10.536], [5.764, 7.766, 10.536], [9.608, 1.109, 10.536], [5.767, 7.776, 12.983], [7.688, 4.448, 12.983], [9.611, 1.119, 12.983], [0.0, 6.659, 6.629], [3.843, 0.001, 6.629], [1.921, 3.33, 6.629], [-1.922, 5.549, 7.415], [-3.844, 8.878, 7.415], [0.0, 2.22, 7.415], [1.92, 5.547, 9.77], [-0.001, 8.875, 9.77], [3.842, 2.218, 9.77], [-0.001, 4.437, 10.536], [-1.923, 7.766, 10.536], [1.92, 1.109, 10.536], [-1.921, 7.776, 12.983], [0.001, 4.447, 12.983], [1.923, 1.119, 12.983]], "held_atoms": [0, 1, 2, 3, 4, 5, 6, 7, 8, 9, 10, 11, 12, 13, 14, 15, 16, 17, 18, 19, 20, 21, 22, 23, 24, 25, 26], "kicked_atoms": [39], "direction_of_the_kick": [0, 0, 1], "moves_of_over_0.2_Å_by_the_end_of_the_trial_at_3.238_eV": {"Si 37": [-0.01, 0.01, 0.33], "I 39": [0.0, -0.01, 2.58]}}, "run_times": ["r²SCAN relaxation in VASP (72 atoms): 527 s on 32 vCPUs (AMD EPYC).", "single point in VASP (r²SCAN), 8 runs (71 to 72 atoms): 100 to 558 s each on 32 vCPUs (AMD EPYC, Intel Xeon).", "single points of a free atom or molecule in VASP, in several spin states (r²SCAN) (1 atoms): 58 s on 16 vCPUs (Intel Xeon).", "a leg of a r²SCAN trajectory in VASP, 5 runs (72 atoms): 2,148 to 4,772 s each on 32 vCPUs (AMD EPYC, Intel Xeon).", "single points in VASP (r²SCAN, r²SCAN+rVV10, PBEsol, RPBE), 2 runs (71 to 72 atoms): 163 to 364 s each on 32 vCPUs (AMD EPYC).", "single points of a free atom or molecule in VASP, in several spin states (r²SCAN, r²SCAN+rVV10, PBEsol, RPBE) (1 atoms): 73 s on 16 vCPUs (AMD EPYC).", "r²SCAN single point in VASP, with Bader's charges by critic2 (72 atoms): 110 s on 32 vCPUs (AMD EPYC).", "single points in VASP (r²SCAN, HSE06), 2 runs (71 to 72 atoms): 1,166 to 1,550 s each on 32 vCPUs (AMD EPYC).", "single points of a free atom or molecule in VASP, in several spin states (r²SCAN, HSE06) (1 atoms): 51 s on 16 vCPUs (AMD EPYC)."]}